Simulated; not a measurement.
{"formula": "SrMg3SiN4", "space_group": "I4_1/a", "property": "an insulator's quasiparticle gap, with spin–orbit coupling", "method": {"name": "G₀W₀ with spin–orbit coupling, starting from the crystal as relaxed in r²SCAN", "program": "dft", "run_in": "G₀W₀ with spin–orbit coupling", "as_run": ["G₀W₀ from r²SCAN, by the DFT code, on the structure that r²SCAN relaxed in the DFT code, with the screening's full dependence on frequency and without phonons. Each band edge is then moved as spin–orbit coupling moves it in r²SCAN."], "by_quantity": ["band gap, least direct gap: G₀W₀ from r²SCAN, plus r²SCAN's shift by spin–orbit coupling"], "in_general": "One step of many-body perturbation theory corrects the band edges, usually r²SCAN's. With elements beyond Ni, each then moves as spin–orbit coupling moves it in r²SCAN. Excitons and phonons are left out. On 23 heavy-atom crystals it missed measured gaps by 0.2 eV on average and 0.9 at worst, mostly too wide. Beyond those, CsF's was 0.8 too narrow. Copper's filled d levels make gaps about 1 eV too narrow, probably partly because our basis is incomplete. The DFT code calculates the quasiparticle levels, and r²SCAN's with and without the coupling. Our own scripts extrapolate the first in plane waves and k-points, interpolate them onto the crystal's denser bands, and add the coupling's effect.", "caveats": ["Those differ slightly, which adds to the error of any difference between the runs, and can by itself fail a check.", "No parameter was fitted to measurement, but r²SCAN is G₀W₀'s usual start here because it came nearest to measured gaps in tests, which may have included this crystal."]}, "notes": ["G₀W₀ from r²SCAN, by the DFT code, on the structure that r²SCAN relaxed in the DFT code, with the screening's full dependence on frequency and without phonons. Each band edge is then moved as spin–orbit coupling moves it in r²SCAN."], "values": {"band_gap_by_G₀W₀_plus_r²SCAN's_shift_by_spin–orbit_coupling_in_eV": 4.32, "least_direct_gap_by_G₀W₀_plus_r²SCAN's_shift_by_spin–orbit_coupling_in_eV": 4.66, "excess_of_the_least_direct_gap_over_the_band_gap_by_G₀W₀_plus_r²SCAN's_shift_by_spin–orbit_coupling_in_eV": 0.34}, "structure": {"origin_choice": 2, "cell": {"a": 11.519, "c": 13.543}, "sites": [["Sr", "16f", 0.2393, 0.0113, 0.3248], ["Mg", "16f", 0.0032, 0.3898, 0.8204], ["Mg", "16f", 0.0213, 0.4104, 0.5604], ["Mg", "16f", 0.0264, 0.4044, 0.0621], ["Si", "16f", 0.0358, 0.427, 0.3064], ["N", "16f", 0.0436, 0.096, 0.4171], ["N", "16f", 0.0531, 0.0767, 0.2001], ["N", "16f", 0.0804, 0.0749, 0.6856], ["N", "16f", 0.0934, 0.086, 0.9485]], "relaxed_in": "r²SCAN", "starting_structure": "a measured one from the Crystallography Open Database"}, "notes_on_the_results": {"notes": ["Band gap in G₀W₀, with spin–orbit coupling: 4.32 eV, indirect, from the zone-boundary point k = (0, 0, 1) to Γ. The least direct gap is 4.66 eV, at Γ. Here k is in the reciprocal axes of the conventional cell. Without the coupling the band gap is 4.32 eV. The steps and the error that follow are of that gap.", "In r²SCAN, G₀W₀'s two edge states lie 3.17 eV apart. With bare exact exchange in place of r²SCAN's exchange and correlation they would lie 10.6 eV apart, so screening takes back 6.3 eV. The quasiparticles' weights Z are 0.77 at the top and 0.82 at the bottom.", "Convergence: 8 k-points, with the screening and the empty bands cut off at 100 eV, give an unconverged 4.03 eV. Extrapolating the mesh, from 4 and 8 points, changes that by 0.00 eV. Extrapolating the basis, by runs with harder PAW files and cutoffs of up to 260 eV on a coarser mesh, and by a remainder that is fitted to higher cutoffs in small cells, changes it by +0.29 eV. The numerical error is about ±0.06 eV, mostly from the basis."], "on_the_method": {"caveats": ["The numerical error is about ±0.06 eV, mostly from the basis."], "uncertainty_of_the_calculation": {"band gap": "0.06 eV"}}}, "run_times": {"this_calculation": ["G₀W₀@r²SCAN quasiparticle energies with their ground state, 2 runs (72 atoms, 2,296 bands, 100 eV screening cutoff): 68 s (4 k-points) and 2.3 min (2×2×2 k-mesh) on 60 vCPUs (Intel Xeon).", "G₀W₀@r²SCAN quasiparticle energies with their ground state (72 atoms, 1 k-point, 2,296 bands, 100 eV screening cutoff): 22 s on 16 vCPUs (AMD EPYC).", "G₀W₀@r²SCAN quasiparticle energies with their ground state (72 atoms, 1 k-point, 2,451 bands, 105 eV screening cutoff): 9.9 min on 16 vCPUs (AMD EPYC).", "G₀W₀@r²SCAN quasiparticle energies with their ground state, 2 runs (72 atoms, 1 k-point): 23 min (4,580 bands, 165 eV screening cutoff) and 69 min (8,809 bands, 260 eV screening cutoff) on 60 vCPUs.", "r²SCAN+SOC single point with band energies (72 atoms, 16 k-points, with a search for the band edges over many further k-points): 94 s on 16 vCPUs (AMD EPYC).", "r²SCAN single point with band energies (72 atoms, 16 k-points, bands at 3 k-points): 11 s on 16 vCPUs (AMD EPYC).", "Together these used 99 vCPU-hours."]}}